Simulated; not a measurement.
{"formula": "Cs2AgCl3", "space_group": "Pnma", "property": "refractive index and optical absorption", "method": {"name": "r²SCAN+rVV10 by independent particles, moved to HSE06's gap, without excitons, local fields, phonons or spin–orbit coupling", "program": "dft", "known_error": "In our tests on 54 crystals with direct gaps over 1.2 eV, it missed the refractive index measured below the gap by 3% on average, while Abbe numbers were about a quarter too high, and absorption near the edge was often only half the measured."}, "notes": ["The onsets rest on HSE06's gap, which is too narrow in such halides, and leave out excitons, which lower a real edge and so take back part of that error. In our tests on five, that gap lay from 1.5 eV under the measured edge of absorption to 0.3 above it.", "The remaining notes are on the crystal's structure and ground state.", "r²SCAN+rVV10 puts Cu's and Ag's filled d levels too high, so such a compound's gap is typically 1 to 2 eV too narrow, and can close."], "values": {"refractive_index_at_long_wavelengths": 1.69, "electronic_permittivity": 2.85, "refractive_index_at_589_nm": 1.71, "refractive_index_at_589_nm_by_polarisation": {"along a": 1.71, "along b": 1.73, "along c": 1.71}, "birefringence_at_long_wavelengths": 0.013, "birefringence_at_589_nm": 0.017, "abbe_number": 40, "onset_of_direct_absorption_at_1_per_μm_eV": 4.66, "onset_above_band_gap_eV": 0.1, "onset_of_direct_absorption_at_10_per_μm_eV": 5.37, "direct_absorption_at_589_nm_per_μm": 0, "efficiency_of_an_ideal_solar_cell_0.5_μm_thick_by_direct_absorption_percent": 0.0}, "structure": {"cell": {"a": 13.087, "b": 4.513, "c": 13.685}, "sites": [["Cs", "4c", 0.0127, 0.25, 0.173], ["Cs", "4c", 0.1732, 0.25, 0.5188], ["Ag", "4c", 0.2544, 0.25, 0.8005], ["Cl", "4c", 0.137, 0.25, 0.951], ["Cl", "4c", 0.2765, 0.25, 0.2106], ["Cl", "4c", 0.4421, 0.25, 0.8595]], "relaxed_in": "r²SCAN+rVV10", "starting_structure": "a measured one from the Crystallography Open Database"}, "ground_state": {"method": "r²SCAN+rVV10", "program": "dft", "energy_above_hull_meV_per_atom": 6, "magnetic_order": "none"}, "notes_on_the_results": {"notes": ["Every transition is moved up by 1.02 eV, which makes the least direct gap 4.56 eV, as in HSE06. That is also its band gap.", "The transition across r²SCAN+rVV10's least direct gap, at Γ, is weak: its Kane energy 2|p|²/m is 0.48 eV, as a mean over polarisations (0.00 along a, 0.00 along b and 1.4 along c). The first transition at that point whose mean Kane energy is 1 eV or more lies 0.10 eV higher.", "Some polarisation reaches 1 per μm at 4.60 eV, and at 4.70 eV all of them do, a spread of 0.10 eV. By axis, it is first reached at 4.70 eV along a, 4.66 eV along b and 4.60 eV along c.", "Up to 12 eV, the mean ε₂, smoothed, has peaks of 0.77 at 5.5 eV, 1.4 at 7.1 eV and 3.5 at 9.4 eV."]}, "run_times": {"this_property": ["HSE06 single point with band energies (24 atoms, 6 k-points, bands at 6 k-points): 39 s on 32 vCPUs (AMD EPYC).", "r²SCAN+rVV10 single point with independent-particle optics, 2 runs (24 atoms, 24 k-points): 24 s (1 k-point for the optics, 65 empty bands) and 6.9 min (138 empty bands) on 16 vCPUs (AMD EPYC).", "Together these used 2.3 vCPU-hours."]}}